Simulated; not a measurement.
{"formula": "Nb2VS4", "space_group": "C2/m", "property": "relaxed structure and formation energy", "method": {"name": "r²SCAN", "program": "dft", "known_error": "On magnetic metals in our tests, it missed measured formation enthalpies by 0.08 eV per atom and volumes by 2% on average. Its competing phases and elements may have used any of our builds. Put on one zero, their energies agreed within 0.13 meV per atom in nine of ten, but about one magnetic run in fifty ended in another state."}, "notes": ["A learned potential took the relaxation's first steps, and DFT finished it. No distortion of lower symmetry was looked for, except any that an order of spins or orbitals brings, so the crystal may be unstable against one.", "The hull is built from a list of measured and predicted phases of these elements, in the same method. Most of those were relaxed by a learned potential and then loosely by DFT, which in a few left the potential's cell as it was.", "In our tests the cohesive energies of 22 transition metals missed by 0.4 eV per atom on average, and a compound carries its elements' errors in proportion.", "The states at the Fermi level are averaged over about 0.1 eV.", "A label such as S1 counts that element's sites, in the structure's order.", "The formation energy is relative to bcc Nb, bcc V and orthorhombic S₈.", "Our list of phases has no other structure of this formula, so none was compared.", "Without a U, r²SCAN can turn an insulating sulfide or selenide with moments into a metal, as r²SCAN did GaV₄S₈ in our tests, though most such metals had no gap in HSE06 either.", "r²SCAN can give a metal moments that are too large, or that the real one lacks, and can choose the wrong order."], "structure": {"cell": {"a": 13.129, "b": 3.4, "c": 6.041, "beta": 115.59}, "sites": [["Nb", "4i", 0.2588, 0, 0.3161], ["V", "2a", 0, 0, 0], ["S", "4i", 0.1046, 0, 0.4435], ["S", "4i", 0.3644, 0, 0.021]], "relaxed_in": "r²SCAN", "before_relaxation": {"source": "a guess, made by putting other elements into another crystal's structure, and relaxing or resizing it with learned potentials", "space_group": "C2/m", "cell": {"a": 13.146, "b": 3.349, "c": 6.091, "beta": 115.11}, "sites": [["Nb", "4i", 0.2584, 0, 0.316], ["V", "2a", 0, 0, 0], ["S", "4i", 0.1027, 0, 0.4398], ["S", "4i", 0.3641, 0, 0.0218]]}}, "values": {"formation_energy_eV_per_atom": -1.326, "energy_above_hull_meV_per_atom": 33, "cohesive_energy_eV_per_atom": 5.52, "band_gap_eV": 0.0, "states_at_fermi_level_per_eV_per_atom": 0.25, "unenhanced_sommerfeld_coefficient_mJ_per_K2_per_mol_of_atoms": 0.59, "density_g_per_cm3": 4.98, "volume_Å3_per_atom": 17.37, "magnetic_order": "antiferromagnetic", "kind_of_order_is_decided_in_this_method": true, "net_moment_μB_per_formula_unit": 0.0, "dimensions_of_bonding": 3, "is_polar": false, "nearest_neighbours_Å": {"V–S": 2.43, "Nb–S": 2.44}, "neighbours": {"Nb": "6 S at 2.44 to 2.69 Å, 2 Nb at 2.89 Å and 1 V at 3.10 Å [NbS₆ octahedron, uneven bonds, angles 79 to 108°]", "V": "6 S (2 at 2.43 and 4 at 2.50 Å) and 2 Nb at 3.10 Å [VS₆ octahedron, angles 86 to 94°]", "S1": "1 V at 2.43 Å and 3 Nb (2 at 2.44 and 1 at 2.46 Å)", "S2": "2 V at 2.50 Å and 3 Nb (2 at 2.61 and 1 at 2.69 Å)"}, "shortest_distances_of_other_pairs_Å": {"V–V": 3.4}, "lowest_mixture_of_other_formulas": [{"formula": "Nb3VS6", "space_group": "P6_322", "share_of_atoms": 0.831, "formation_energy_eV_per_atom": -1.408, "structure_is_from": "the Materials Project"}, {"formula": "VS", "space_group": "P6_3/mmc", "share_of_atoms": 0.119, "formation_energy_eV_per_atom": -1.319, "structure_is_from": "the Materials Project"}, {"formula": "Nb14S5", "space_group": "Pnma", "share_of_atoms": 0.049, "formation_energy_eV_per_atom": -0.649, "structure_is_from": "the Materials Project"}], "energy_above_that_mixture_meV_per_atom": 33}, "notes_on_the_results": {"notes": ["Through its 6 S, Nb shares a face with 1 V, edges with 6 Nb, and corners with 6 V. Through its 6 S, V shares faces with 2 Nb, edges with 2 V, and corners with 12 Nb.", "The relaxed crystal is itself among the listed phases, one built by analogy with a form of Nb₂VSe₄.", "It has no gap, as the valence and conduction bands overlap, by at least 0.30 eV."]}, "run_times": {"relaxation_and_ground_state": ["The learned potential PET-OMat, first guess at the structure, which DFT may not use (7 atoms): 13 s on 4 vCPUs (AMD EPYC).", "r²SCAN single point, 2 runs (7 atoms): 8 s (80 k-points, spin-polarised) and 12 s (384 k-points, light settings) on 4 vCPUs (AMD EPYC).", "r²SCAN single point, 15 runs (spin-polarised): from 7 s (7 atoms, 432 k-points, light settings) to 47 s (28 atoms, 140 k-points, light settings) on 16 vCPUs (AMD EPYC), summing to 4.1 min.", "r²SCAN relaxation, 2 runs (spin-polarised): 19 s (7 atoms, 384 k-points, 7 steps) and 31 s (14 atoms, 180 k-points, 5 steps) on 16 vCPUs (AMD EPYC).", "r²SCAN single point with band energies, 3 runs (14 atoms, 392 k-points, spin-polarised): from 27 s (bands at 51 k-points) to 51 s (bands at 484 k-points) on 16 vCPUs (AMD EPYC), summing to 1.8 min.", "Together these used 1.8 vCPU-hours."]}}